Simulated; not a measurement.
{"formula": "Cs2Ag2NpSe4", "space_group": "C2/m", "property": "magnetic ordering temperature, exchange couplings and magnons", "method": {"name": "r²SCAN linear response, with a classical Monte Carlo", "program": "The DFT code and UppASD 6.0.2", "known_error": "Our tests had too few crystals with such spins to give its error."}, "notes": ["These values belong to the calculated collinear order, which may well not be the real one, and another order would have others.", "The spins are turned slightly, with all the electrons free to relax, and the energy is mapped on E = −Σ J e·e over pairs of unit vectors, so a positive J favours parallel spins.", "The response is on a k-mesh of 60 points, with 192 empty bands and a smearing of 0.05 eV.", "The Curie–Weiss temperature is much rougher than an ordering temperature, and can have the wrong sign where couplings compete.", "With the same couplings, quantum spins S would have mean-field and Curie–Weiss temperatures (S + 1)/S times as large as these classical ones.", "The remaining notes are on the crystal's structure and ground state.", "A partly filled 5f shell has several states in r²SCAN, and a calculation can end in one that is up to 0.1 eV per atom above the lowest, with another gap and another ranking of the magnetic orders.", "The ground state's moments on neptunium are the spins alone, without the orbital moments that spin–orbit coupling brings. The real moments on neptunium, and their order, may be quite different, or they may vanish.", "r²SCAN puts the filled 5f levels of neptunium too high and the empty ones too low, so the real gap may be much wider than r²SCAN's.", "r²SCAN+rVV10 can choose the wrong magnetic order, or give one to a crystal that really has none."], "caution": "Some of these results are doubtful; see the notes after them.", "values": {"neel_temperature_K": null}, "structure": {"cell": {"a": 15.562, "b": 4.276, "c": 8.418, "beta": 108.74}, "sites": [["Cs", "4i", 0.1357, 0, 0.5681], ["Ag", "4i", 0.318, 0, 0.0189], ["Np", "2a", 0, 0, 0], ["Se", "4i", 0.1885, 0, 0.1784], ["Se", "4i", 0.487, 0, 0.223]], "relaxed_in": "r²SCAN+rVV10", "starting_structure": "a calculated one from the Alexandria database"}, "ground_state": {"method": "r²SCAN+rVV10", "program": "dft", "energy_above_hull_meV_per_atom": 0, "magnetic_order": "antiferromagnetic"}, "notes_on_the_results": {"notes": ["Because of the f moments of Np, none of the figures below is given as a value.", "In this calculation it is an insulator. Its spins are Np 3.01 μB, with what they induce around them. Spin–orbit coupling is left out, and the functional describes the f moments of Np badly, so what follows may be far from the truth.", "The chief couplings in meV, each with the first atom's number of such neighbours and how their spins lie: Np–Np +0.27 (2 at 4.28 Å, opposed), −0.08 (4 at 8.07 Å, half opposed), −0.03 (2 at 8.42 Å, parallel), −0.43 (2 at 8.55 Å, parallel), −0.03 (4 at 11.42 Å, half opposed).", "All of one atom's couplings add up to: Np −1.32 meV. In such a sum each counts as positive where it favours this order. The model fades them out between 7 and 14 Å, and each sum is of the faded ones, though the chief couplings are given whole. In the model, parallel spins lie 0.38 meV per spin below this order, with the structure held.", "Cooled in UppASD, the model ends in a spiral or canted state, 1.2 meV per spin below this order. In that state the Np–Np pairs at 4.28 Å that are opposed in this order have a mean cosine of +0.17, and the Np–Np pairs at 8.55 Å that are parallel in this order have a mean cosine of −0.94.", "In a classical Monte Carlo (UppASD) the cooled state orders at 2.4 K, against 4.3 K in mean field. That state isn't the collinear order that was calculated. Couplings from small turns may not hold so far from the calculated order, so they suggest only that turning some spins would lower it. The order's stiffness depends on distant couplings, which fade out of the model between 7 and 14 Å, so the Monte Carlo's figure is rough. The Curie–Weiss temperature is −2.2 K for these classical spins.", "In our tests this response put near neighbours' couplings up to about 4 meV too far in favour of the order that it started from. With couplings as weak as these, that can decide whether the order is stable, and raise its temperature and its magnons' energies and speeds."]}, "run_times": {"this_property": ["r²SCAN single point (18 atoms, 36 k-points, spin-polarised, light settings): 6.8 min on 16 vCPUs (Intel Xeon).", "r²SCAN single point with exchange couplings (18 atoms, 60 k-points, spin-polarised): 16 min on 32 vCPUs (Intel Xeon).", "UppASD, classical Heisenberg Monte Carlo temperature scan with the model's ground state (2 spins and 40 couplings per cell, supercells of some thousands of spins): 63 s on 16 vCPUs (AMD EPYC).", "Together these used 11 vCPU-hours."]}}